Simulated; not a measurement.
{"material": "amorphous Al₅₂Nb₂₅Ta₂₃ oxide", "family": "amorphous high-κ oxides", "design": {"base": "Al", "second": "Nb", "second_percent": 25, "third": "Ta", "third_percent": 23, "fourth": null, "fourth_percent": 0, "nitrogen": 0}, "nominal_atomic_percent": {"Al": 17.45, "Nb": 8.39, "O": 66.44, "Ta": 7.72}, "method": "One cell of this glass, which learned potentials quenched from the melt and DFT then relaxed. One cell's values scatter about the glass's. Springs kept the hot anions from pairing. So fast a quench leaves more disorder than a real glass has, and the composition may really crystallise or unmix. VASP then calculated the cells in r²SCAN+rVV10 at one k-point, without spin. A cell counts as relaxed if no force is over 0.15 eV/Å. A learned potential proposes how the ions follow a strain or a field, and directions in which it slides are pinned. That can leave one cell's modulus a fifth too high. The moduli are Voigt's averages, an upper bound. Neighbours are counted within 1.32 times the cation's usual distance to its three nearest anions, and their means are over the cations. The mean bond length averages each kind of bond's median. The formation energy is from the elements' crystals and molecules, whose runs had their own cutoff and k-meshes, with no correction. The electrons' responses are plain r²SCAN's. The spectrum is of independent electrons on a finer mesh, with the empty bands raised by HSE06's shift. Tauc's line is fitted where α is 30,000 to 200,000 per cm, and no gap is given where it ends well below the cells' lowest transitions. The index is at 633 nm, from ε∞ in a finite field, with that spectrum's dispersion.", "check_against_measurements": {"summary": "Against measurements on dense films and bulk glasses of oxides and oxynitrides, this method's mean error, and its root-mean-square error in a change, were: density 1% low and 5% (45 cases); Young's modulus 18% low and 21% (29 cases); index 1% high and 3% (34 cases); dielectric constant κ 3% low and 37% (76 cases); Tauc gap 13% low and 23% (31 cases, and 1 with no value). Over amorphous materials of all sorts, they were 1% high and 2% for 50 bond lengths, and 1% high and 13% for 53 coordination numbers. No formation energy or thermal conductivity was compared.", "properties": {"density": {"bar": "met", "least_change_taken_as_resolved": "12%"}, "Young's modulus": {"bar": "missed, with an error in a change of 21% (23% among films), against a bar of 11% and 64% for predicting no change", "least_change_taken_as_resolved": "26%"}, "refractive index": {"bar": "missed, with an error in a change of 4.1% among films, against a bar of 3.5% and 19% for predicting no change", "least_change_taken_as_resolved": "7%"}, "dielectric constant κ": {"bar": "missed, with an error in a change of 37% (45% among films), against a bar of 15% and 90% for predicting no change", "least_change_taken_as_resolved": "57%"}, "Tauc gap": {"bar": "missed, with an error in a change of 23%, against a bar of 9% and 39% for predicting no change", "least_change_taken_as_resolved": "26%"}, "mean bond length": {"bar": "missed, with an error in a change of 2.7% among films, against a bar of 2% and 22% for predicting no change", "least_change_taken_as_resolved": "4%"}, "mean coordination number": {"bar": "missed, with an error in a change of 13% (15% among films), against a bar of 10% and 69% for predicting no change", "least_change_taken_as_resolved": "17%"}}}, "atoms_in_the_cell": {"Al": 17, "Nb": 9, "O": 68, "Ta": 8}, "density_g_per_cm3": 4.863, "youngs_modulus_gpa": 110.497, "mean_coordination": 5.235, "mean_bond_length_angstrom": 1.906, "formation_energy_ev_per_atom": -3.045, "bulk_modulus_gpa": 96.014, "shear_modulus_gpa": 42.233, "failures": [], "structure_from_the_learned_potential": {"cubic_cell_side_angstrom": 10.942, "positions_angstrom": {"Al": [[3.831, 1.513, 2.624], [5.722, 6.574, 9.531], [10.227, 3.113, 1.984], [8.892, 10.764, 7.754], [4.417, 5.871, 6.696], [9.664, 3.327, 5.449], [9.127, 6.011, 2.231], [3.903, 3.876, 4.294], [5.661, 5.879, 1.871], [3.887, 0.375, 7.663], [1.215, 1.808, 4.213], [0.221, 10.856, 2.383], [9.579, 6.673, 5.364], [0.817, 4.926, 4.019], [3.34, 3.538, 7.766], [4.2, 8.915, 9.664], [1.429, 7.379, 5.982]], "Nb": [[6.952, 10.025, 9.474], [2.14, 6.548, 9.119], [5.894, 2.5, 6.212], [9.784, 9.017, 0.565], [6.946, 1.657, 1.234], [10.918, 10.022, 5.262], [2.527, 8.236, 1.358], [1.839, 2.394, 10.76], [8.083, 0.371, 4.457]], "O": [[5.944, 8.348, 9.715], [8.549, 6.816, 3.881], [9.467, 5.265, 0.307], [2.16, 0.571, 8.099], [6.071, 7.275, 2.929], [4.72, 8.573, 4.573], [9.269, 10.783, 6.054], [9.916, 10.33, 3.693], [0.384, 3.429, 0.604], [7.07, 3.796, 6.944], [10.295, 8.325, 5.772], [7.603, 0.67, 8.57], [9.86, 2.564, 7.006], [3.276, 5.298, 8.064], [9.107, 4.953, 5.801], [5.4, 2.758, 4.516], [10.357, 4.767, 2.817], [2.888, 2.067, 1.26], [5.42, 1.985, 2.15], [9.89, 10.777, 1.125], [4.221, 4.148, 6.127], [5.726, 5.629, 0.126], [2.561, 5.123, 3.883], [8.194, 9.247, 8.294], [0.993, 9.391, 1.6], [1.833, 3.114, 7.004], [9.622, 5.354, 8.295], [3.119, 6.796, 5.777], [3.907, 10.788, 3.064], [6.389, 3.073, 0.013], [1.146, 7.122, 7.691], [2.906, 2.385, 3.909], [7.935, 7.026, 6.337], [3.854, 10.833, 5.975], [1.141, 5.086, 9.621], [0.377, 6.292, 5.005], [8.775, 2.143, 4.488], [7.458, 5.795, 9.421], [0.683, 0.933, 5.753], [6.639, 0.265, 0.083], [5.512, 6.392, 5.288], [4.874, 4.992, 3.223], [3.903, 6.843, 1.886], [4.872, 10.366, 8.777], [10.829, 8.924, 9.9], [8.627, 3.41, 9.73], [1.428, 0.478, 10.68], [2.533, 8.126, 3.453], [0.385, 3.364, 4.728], [0.275, 2.56, 9.284], [1.721, 9.151, 5.727], [7.347, 9.411, 4.684], [3.671, 9.29, 0.398], [8.556, 2.828, 1.456], [6.773, 0.904, 5.831], [0.214, 1.728, 2.676], [1.743, 7.183, 0.083], [3.016, 2.98, 9.505], [7.485, 5.352, 1.829], [5.826, 6.055, 7.789], [1.444, 10.798, 3.802], [4.512, 2.065, 7.524], [2.503, 9.028, 8.959], [7.536, 0.457, 2.733], [8.101, 9.114, 10.863], [10.632, 0.038, 8.188], [3.969, 7.116, 9.521], [9.776, 7.554, 1.693]], "Ta": [[3.292, 9.824, 4.517], [1.125, 10.227, 9.296], [10.269, 4.313, 9.781], [7.531, 4.537, 0.011], [7.846, 5.474, 7.471], [0.569, 1.89, 7.487], [3.99, 6.77, 3.874], [6.884, 7.633, 4.587]]}}, "structure_relaxed_by_dft": {"cubic_cell_side_angstrom": 10.936, "positions_angstrom": {"Al": [[3.809, 1.495, 2.604], [5.725, 6.542, 9.535], [10.19, 3.104, 1.99], [8.918, 10.712, 7.764], [4.407, 5.871, 6.692], [9.659, 3.337, 5.454], [9.11, 6.008, 2.219], [3.924, 3.859, 4.293], [5.657, 5.889, 1.864], [3.904, 0.383, 7.646], [1.216, 1.814, 4.211], [0.2, 10.859, 2.384], [9.569, 6.684, 5.358], [0.81, 4.923, 4.013], [3.341, 3.535, 7.77], [4.213, 8.889, 9.65], [1.408, 7.39, 5.982]], "Nb": [[6.944, 10.012, 9.457], [2.139, 6.557, 9.115], [5.9, 2.51, 6.208], [9.794, 9.017, 0.563], [6.913, 1.621, 1.225], [10.918, 10.034, 5.258], [2.529, 8.258, 1.357], [1.825, 2.41, 10.753], [8.072, 0.377, 4.475]], "O": [[5.948, 8.312, 9.727], [8.537, 6.812, 3.874], [9.452, 5.265, 0.331], [2.184, 0.565, 8.087], [6.064, 7.275, 2.928], [4.722, 8.573, 4.582], [9.281, 10.787, 6.063], [9.902, 10.333, 3.691], [0.342, 3.419, 0.606], [7.076, 3.798, 6.945], [10.308, 8.322, 5.768], [7.709, 0.66, 8.661], [9.868, 2.582, 7.01], [3.267, 5.302, 8.051], [9.105, 4.965, 5.806], [5.443, 2.791, 4.504], [10.34, 4.762, 2.819], [2.852, 2.098, 1.279], [5.394, 1.983, 2.141], [9.872, 10.787, 1.118], [4.225, 4.141, 6.129], [5.706, 5.58, 0.129], [2.563, 5.111, 3.894], [8.135, 9.21, 8.219], [0.982, 9.398, 1.608], [1.841, 3.11, 6.997], [9.62, 5.391, 8.3], [3.107, 6.8, 5.776], [3.877, 10.757, 3.019], [6.372, 3.019, 10.912], [1.129, 7.11, 7.687], [2.919, 2.366, 3.918], [7.93, 7.038, 6.327], [3.866, 10.857, 5.953], [1.154, 5.077, 9.628], [0.378, 6.292, 4.993], [8.775, 2.149, 4.502], [7.441, 5.763, 9.427], [0.697, 0.947, 5.74], [6.56, 0.211, 0.108], [5.496, 6.384, 5.283], [4.86, 4.994, 3.208], [3.908, 6.871, 1.876], [4.888, 10.336, 8.74], [10.848, 8.936, 9.898], [8.626, 3.422, 9.698], [1.451, 0.492, 10.653], [2.523, 8.125, 3.457], [0.385, 3.367, 4.729], [0.279, 2.564, 9.283], [1.733, 9.16, 5.738], [7.352, 9.418, 4.694], [3.659, 9.304, 0.373], [8.515, 2.839, 1.446], [6.772, 0.899, 5.874], [0.202, 1.732, 2.686], [1.746, 7.191, 0.092], [3.017, 2.987, 9.501], [7.464, 5.354, 1.83], [5.822, 6.062, 7.779], [1.432, 10.784, 3.808], [4.519, 2.071, 7.53], [2.532, 8.978, 8.907], [7.514, 0.474, 2.751], [8.129, 9.118, 10.801], [10.669, 0.007, 8.158], [3.972, 7.082, 9.541], [9.761, 7.557, 1.698]], "Ta": [[3.287, 9.824, 4.516], [1.171, 10.206, 9.274], [10.266, 4.327, 9.792], [7.514, 4.494, 0.024], [7.848, 5.482, 7.47], [0.576, 1.886, 7.487], [3.974, 6.76, 3.872], [6.87, 7.637, 4.592]]}}, "run_times": ["melt and quench on the learned potential PET-MAD-S 1.6 (with VASP's single points, to correct its pressure), 6 runs (101 to 102 atoms): 6,308 to 7,668 s each on 4 vCPUs (AMD EPYC).", "r²SCAN+rVV10 relaxation in VASP, 6 runs (101 to 102 atoms): 296 to 1,251 s each on 16 vCPUs (AMD EPYC, Intel Xeon).", "r²SCAN response to a field in VASP, 4 runs (101 to 102 atoms): 1,608 to 3,224 s each on 16 vCPUs (AMD EPYC).", "r²SCAN+rVV10 force constants in VASP, 4 runs (101 to 102 atoms): 556 to 885 s each on 16 vCPUs (AMD EPYC).", "r²SCAN+rVV10 elastic constants in VASP, 6 runs (101 to 102 atoms): 670 to 1,829 s each on 16 vCPUs (AMD EPYC, Intel Xeon).", "HSE06 levels in VASP, 4 runs (101 to 102 atoms): 201 to 316 s each on 16 vCPUs (AMD EPYC).", "r²SCAN optical spectrum in VASP, 4 runs (101 to 102 atoms): 441 to 820 s each on 16 vCPUs (AMD EPYC, Intel Xeon)."]}